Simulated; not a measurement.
{"formula": "MnTi3(PO4)6", "space_group": "R3", "property": "band gap", "method": {"name": "HSE06, without phonons or spin–orbit coupling", "program": "dft", "known_error": "In our tests on 44 magnetic insulators of 3d metals, HSE06 missed the measured gap, mostly an edge of absorption, by 0.7 eV on average, and was usually too wide."}, "notes": ["The least direct gap is taken within one spin.", "HSE06's band edges were sought on its k-mesh, at points where the ground state's bands lie at or near their edges, and where its own levels pointed to a narrower gap. So a place that symmetry doesn't fix is usually taken from those bands, and is only rough.", "HSE06 can hold up moments and open a false gap in a compound that is really a metal, as many with one d electron or a mixed valence are.", "Coordinates of k are in the reciprocal axes of the conventional cell.", "The remaining notes are on the crystal's structure and ground state.", "r²SCAN+U can choose the wrong magnetic order, or give one to a crystal that really has none."], "caution": "Some of these results are doubtful; see the notes after them.", "values": {"band_gap_eV": 0.58, "gap_type": "indirect, but nearly direct", "valence_top_at": "near k = (0.35, 0.28, 0.48)", "conduction_bottom_at": "near k = (0.33, 0, 1.33)", "least_direct_gap_eV": 0.6, "least_direct_gap_at": "zone-boundary point k = (0.5, 0, 0.5)", "sizes_of_the_largest_moments_within_atomic_spheres_μB": {"Mn": 2.53, "O": 0.25}}, "structure": {"cell": {"a": 8.403, "c": 21.808}, "sites": [["Mn", "3a", 0, 0, 0.0009], ["Ti", "3a", 0, 0, 0.2156], ["Ti", "3a", 0, 0, 0.4932], ["Ti", "3a", 0, 0, 0.7114], ["P", "9b", 0.0045, 0.281, 0.1028], ["P", "9b", 0.0092, 0.7167, 0.6041], ["O", "9b", -0.0165, 0.8023, 0.2645], ["O", "9b", 0.0204, 0.8219, 0.546], ["O", "9b", 0.0707, 0.2205, 0.7571], ["O", "9b", 0.0677, 0.2087, 0.0483], ["O", "9b", 0.1488, 0.4829, 0.1089], ["O", "9b", 0.1536, 0.4789, 0.8283], ["O", "9b", 0.1749, 0.7136, 0.3249], ["O", "9b", 0.2018, 0.7443, 0.6162]], "relaxed_in": "r²SCAN+U (U = 1.7 eV on Mn and 1.4 eV on Ti)", "starting_structure": "a calculated one from the Alexandria database"}, "ground_state": {"method": "r²SCAN+U", "program": "dft", "energy_above_hull_meV_per_atom": 74, "band_gap_eV": 0.0, "magnetic_order": "ferromagnetic", "kind_of_order_is_decided_in_this_method": false}, "notes_on_the_results": {"notes": ["Both edges belong to the minority spin.", "HSE06's state is the lower of two that were found with the d or f orbitals filled differently, by 2 meV per atom.", "The structure was relaxed as a metal's, since r²SCAN+U leaves it no gap.", "The remaining notes are on the crystal's structure and ground state.", "The magnetic order is undecided, since the lowest states are too close to rank with confidence.", "A distortion to a lower symmetry strains the crystal by up to 0.3% and shifts atoms by up to 0.08 Å, which is averaged out in the structure that is given.", "The ground state's Fermi level lies about 0.2 eV below a gap of about 1.9 eV, with 2 holes between them for every 34 atoms.", "The crystal comes out as a metal with its U, which suits insulators: a U favours moments, and an order of charges or orbitals that would open a gap can be missed."]}, "run_times": {"this_property": ["HSE06 single point with band energies, 3 runs (34 atoms, 3×3×3 k-mesh, spin-polarised): from 1.8 min to 2.6 min (both of those: bands at 11 k-points) on 32 vCPUs (AMD EPYC), summing to 6.3 min.", "PBEsol+U single point, 6 runs (34 atoms, 8 k-points, spin-polarised): 23 to 25 s each on 4 vCPUs (AMD EPYC), summing to 2.5 min.", "PBEsol+U search for the lowest filling of the orbitals (34 atoms, 8 k-points, spin-polarised, light settings): 38 s on 4 vCPUs (AMD EPYC).", "Together these used 3.5 vCPU-hours."]}}